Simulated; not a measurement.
{"title": "Si₃H₈(g) → Si₂H₅* + SiH₃*, at two neighbouring top atoms (bare Si and bare Si) on otherwise H-covered Si(111)", "sort": "dissociative adsorption", "process": "epitaxy on Si from the vapour, or its doping, pretreatment or contamination", "equation": "Si₃H₈(g) → Si₂H₅* + SiH₃*", "surface": "H-covered Si(111): unreconstructed. Each dangling bond bears H, except at the reacting site. The site is two neighbouring top atoms (Si and Si), which are bare. What it costs to uncover a site isn't counted. In the equation, * marks a group on the surface.", "molecules": ["trisilane"], "series": [{"series": "dissociative adsorption, as the face changes (reaction: Si₃H₈(g) → Si₂H₅* + SiH₃*; crystal: Si; cover of the other sites: H)", "what_changes": "the face", "here": "(111), at two neighbouring top atoms (bare Si and bare Si)"}, {"series": "dissociative adsorption, as the reaction changes (crystal: Si; face: (111); cover of the other sites: H; at two neighbouring top atoms (bare Si and bare Si))", "what_changes": "the reaction", "here": "Si₃H₈(g) → Si₂H₅* + SiH₃*"}], "method": {"slab": "The slab has 8 atomic layers, and was built at the bulk's r²SCAN+rVV10 lattice constants. Its lowest two layers are held, as is the underside's ending of H. The top's reconstruction and cover were chosen, and weren't tested against others. For this record DFT relaxed all but the 27 held atoms of the slab's 88 (Si₇₂H₁₆), in a periodic cell of 11.53 by 11.53 Å at 120° (1.15 nm²) that is 30 Å high.", "dft": "Plane-wave PAW DFT in our DFT code, with a cutoff of 510 eV (around which the plane waves fade out), a 2×2 mesh of k-points shifted from Γ by 0.5 and 0.5 of a step, Gaussian smearing of 0.02 eV and a dipole correction. Each gas is one molecule in a box, at the same cutoff. Structures were converged on r²SCAN+rVV10's own forces, to 0.03 eV/Å unless a doubt says otherwise, by our optimiser, in which a learned potential only chooses the next point. Each energy is then a single point with a search for lower electronic states, magnetic ones included. The values in HSE06-D3(BJ), rev-vdW-DF2 and RPBE are such single points on r²SCAN+rVV10's structures, and not those methods' own minima or saddles. RPBE has no dispersion term, so can put a state that dispersion binds, as it does a large adsorbed molecule, far too high.", "search": "Paths were searched with the potential PET-MAD (PET-MAD-S 1.6, learned from r²SCAN without spin), with D3(BJ) added. From 2 choices of reacting atoms it relaxed 112 poses with the bonds half made, tried to climb from 19 of them to saddles, and drove the bonds from 26 other starts, and found 6 paths, repeats included. 3 of the lowest paths were then tried in DFT. The record gives one that runs downhill from the gas if there is one, and otherwise the lowest, preferring those without side reactions. Each saddle has a negative curvature in DFT, and was followed down on both sides. A lower path, or another reaction altogether, may exist. Any barrier between the gas and the path's start wasn't searched for in DFT.", "zero_point_terms": "They are harmonic, from the vibrations of 18 atoms at and around the reacting bonds, with all the others held. Each is for r²SCAN+rVV10's own states, and needn't suit a method whose value is between others."}, "known_errors": ["This sort of step missed our check against measurements. Against 3 measured activation energies of hydrides' and HCl's sticking on Si(001) and Ge(001), with zero-point terms added and the lowest of our mechanisms for each, r²SCAN+rVV10 was off by 0.33 eV on average (98% of their mean size), and too low in each. On the same structures the error was 0.26 eV (77%) in HSE06-D3(BJ), 0.21 eV (62%) in rev-vdW-DF2, 0.19 eV (57%) in RPBE. An apparent activation energy of sticking is only a rough measure of the saddle's energy from the gas.", "In 94 random steps of this kind, a second search with two to four times the tries found a path more than 0.1 eV lower, or one with no barrier, in 6, where barriers averaged 1.0 eV. Six slower ones hadn't ended, and neither search can find a mechanism that wasn't among its routes.", "On our structures, mostly of non-metals, VASP's single points repeated 133 of r²SCAN+rVV10's barriers to 0.008 eV on average (1% of their mean size), and 159 reaction energies to 0.012 eV (1%). A finer k-mesh moved such values by under 0.01 eV on average (under 1%), and by 0.17 eV at most.", "Energies are electronic ones, extrapolated to no smearing, with no zero-point, thermal or entropy terms and no spin–orbit coupling. They hold for this slab and coverage, and the slab's size wasn't varied for this case."], "doubts": ["Some of these results are doubtful; see the notes after them."], "reacting_bonds": {"site_and_mechanism": "Si₂H₅ goes to a surface Si atom and SiH₃ to the other", "bonds_to_form": ["Si89–Si5", "Si90–Si1"], "bonds_to_break": ["Si89–Si90"]}, "outcome": "One saddle was found on the path.", "values": [{"quantity": "barrier", "definition": "The energy of the saddle less that of the adsorbed complex. The path itself starts 0.04 eV above the latter, and no barrier between those two was calculated.", "eV": {"r²SCAN+rVV10": 0.52, "HSE06-D3(BJ)": 0.56, "rev-vdW-DF2": 0.59, "RPBE": 0.7}, "agreement": "The slab's 3 methods with dispersion span 0.07 eV, or 13% of r²SCAN+rVV10's value.", "zero_point_term_to_add_eV": {"r²SCAN+rVV10": -0.04}}, {"quantity": "saddle's energy from the gas", "definition": "The energy of the saddle less that of the reactants apart. It's negative where the saddle lies below the gas's level.", "eV": {"r²SCAN+rVV10": 0.13, "HSE06-D3(BJ)": -0.07, "rev-vdW-DF2": -0.06, "RPBE": 0.86}, "agreement": "The slab's 3 methods with dispersion disagree on the sign, and span 0.20 eV, or 154% of r²SCAN+rVV10's value. RPBE, without dispersion, has the same sign as r²SCAN+rVV10.", "zero_point_term_to_add_eV": {"r²SCAN+rVV10": -0.03}}, {"quantity": "reverse barrier", "definition": "The energy of the saddle less that of the path's end.", "eV": {"r²SCAN+rVV10": 2.96, "HSE06-D3(BJ)": 3.07, "rev-vdW-DF2": 2.82, "RPBE": 2.79}, "agreement": "The slab's 3 methods with dispersion span 0.25 eV, or 8% of r²SCAN+rVV10's value.", "zero_point_term_to_add_eV": {"r²SCAN+rVV10": -0.09}}, {"quantity": "largest rise", "definition": "Each method's own largest rise from one state to a later one, between the reactants and the products, among the states that it calculated. In r²SCAN+rVV10 it's from the adsorbed complex to the saddle.", "eV": {"r²SCAN+rVV10": 0.52, "HSE06-D3(BJ)": 0.56, "rev-vdW-DF2": 0.59, "RPBE": 0.86}, "agreement": "The slab's 3 methods with dispersion span 0.07 eV, or 13% of r²SCAN+rVV10's value.", "zero_point_term_to_add_eV": {"r²SCAN+rVV10": -0.04}}, {"quantity": "adsorption energy", "definition": "The energy of the adsorbed complex less that of the reactants apart. It's negative where the gas binds, before it reacts. Only places near the reacting sites were searched.", "eV": {"r²SCAN+rVV10": -0.39, "HSE06-D3(BJ)": -0.64, "rev-vdW-DF2": -0.66, "RPBE": 0.16}, "agreement": "The slab's 3 methods with dispersion agree on the sign, and span 0.27 eV, or 69% of r²SCAN+rVV10's value. RPBE, without dispersion, has the opposite sign to r²SCAN+rVV10.", "zero_point_term_to_add_eV": {"r²SCAN+rVV10": 0.01}}, {"quantity": "reaction energy", "definition": "The energy of the path's end less that of the reactants apart. It's negative where the step releases energy. The product is the minimum in which this path ends, and may not be the lowest.", "eV": {"r²SCAN+rVV10": -2.83, "HSE06-D3(BJ)": -3.15, "rev-vdW-DF2": -2.89, "RPBE": -1.93}, "agreement": "The slab's 3 methods with dispersion agree on the sign, and span 0.32 eV, or 11% of r²SCAN+rVV10's value. RPBE, without dispersion, has the same sign as r²SCAN+rVV10.", "zero_point_term_to_add_eV": {"r²SCAN+rVV10": 0.05}}], "rate_constants": {"about": "log₁₀ of rates in s⁻¹ over one saddle at one site, by harmonic transition-state theory. Each takes its method's energies, and r²SCAN+rVV10's quantum vibrations of the atoms that the zero-point terms cover, with those under 50 cm⁻¹ raised to that. The spread is that of the methods with dispersion. It isn't the whole error, since tunnelling, other paths, anharmonic motion and the other atoms' entropy are left out. None is given where a barrier is too low for the theory, or from a molecule that the method binds by under 3kT. They haven't been checked against measurements, and aren't rates of growth or etching.", "tables": [{"of": "From the gas over the saddle. It's for a free site and an ideal gas at 1 Torr, and holds while adsorbed molecules mostly desorb again. None is given where they would mostly fill the site.", "rates": [{"celsius": 400, "log10_per_second": {"r²SCAN+rVV10": -0.3, "HSE06-D3(BJ)": 1.2, "rev-vdW-DF2": 1.1, "RPBE": -5.8}, "spread_in_decades": 1.5}, {"celsius": 600, "log10_per_second": {"r²SCAN+rVV10": 0.1, "HSE06-D3(BJ)": 1.2, "rev-vdW-DF2": 1.2, "RPBE": -4.1}, "spread_in_decades": 1.1}, {"celsius": 800, "log10_per_second": {"r²SCAN+rVV10": 0.4, "HSE06-D3(BJ)": 1.3, "rev-vdW-DF2": 1.3, "RPBE": -3.1}, "spread_in_decades": 0.9}, {"celsius": 1000, "log10_per_second": {"r²SCAN+rVV10": 0.6, "HSE06-D3(BJ)": 1.4, "rev-vdW-DF2": 1.4, "RPBE": -2.3}, "spread_in_decades": 0.8}]}, {"of": "From the adsorbed complex over the saddle. The molecule can desorb instead, so this doesn't rank gases by how readily they react.", "rates": [{"celsius": 400, "log10_per_second": {"r²SCAN+rVV10": 8.8, "HSE06-D3(BJ)": 8.5, "rev-vdW-DF2": 8.3, "RPBE": null}, "spread_in_decades": 0.5}, {"celsius": 600, "log10_per_second": {"r²SCAN+rVV10": 9.7, "HSE06-D3(BJ)": 9.4, "rev-vdW-DF2": 9.3, "RPBE": null}, "spread_in_decades": 0.4}, {"celsius": 800, "log10_per_second": {"r²SCAN+rVV10": 10.2, "HSE06-D3(BJ)": 10.0, "rev-vdW-DF2": 9.9, "RPBE": null}, "spread_in_decades": 0.3}, {"celsius": 1000, "log10_per_second": {"r²SCAN+rVV10": 10.6, "HSE06-D3(BJ)": 10.5, "rev-vdW-DF2": 10.3, "RPBE": null}, "spread_in_decades": 0.3}]}, {"of": "Backwards from the path's end over the saddle.", "rates": [{"celsius": 400, "log10_per_second": {"r²SCAN+rVV10": -8.6, "HSE06-D3(BJ)": -9.4, "rev-vdW-DF2": -7.5, "RPBE": -7.3}, "spread_in_decades": 1.9}, {"celsius": 600, "log10_per_second": {"r²SCAN+rVV10": -3.5, "HSE06-D3(BJ)": -4.2, "rev-vdW-DF2": -2.7, "RPBE": -2.5}, "spread_in_decades": 1.5}, {"celsius": 800, "log10_per_second": {"r²SCAN+rVV10": -0.4, "HSE06-D3(BJ)": -0.9, "rev-vdW-DF2": 0.3, "RPBE": 0.4}, "spread_in_decades": 1.2}, {"celsius": 1000, "log10_per_second": {"r²SCAN+rVV10": 1.8, "HSE06-D3(BJ)": 1.3, "rev-vdW-DF2": 2.3, "RPBE": 2.5}, "spread_in_decades": 1.0}]}]}, "states": {"about": "All of these are r²SCAN+rVV10's, unless a key names another method. An atom's number is its place in the cell, and a bonded neighbour is any atom within about 1.3 times the sum of the covalent radii, which at a saddle can be a mere contact. Energies count from the surface before the step, with any arriving gas far away. An imaginary wavenumber is from DFT's curvature along a direction that the optimiser's model gave, so its size is a lower limit. Stiff vibrations are the harmonic ones above 1300 cm⁻¹, of the atoms around the reacting bonds alone. Bader's charges are left out where their basins were doubtful, and on a slab with covalent bonds between like atoms, where their signs can mislead. Löwdin's are on another scale, and are too positive by the electrons that their orbitals miss, as their mean shows. Atoms' moments are Hirshfeld's. A slab's gap and edges are those of the whole thin slab at its k-points, surface states and underside included, so they aren't the material's own. Those points omit Γ, so they can overstate even the slab's gap, and serve only to compare states. Where a molecule has no bound empty level, its LUMO is a state of its box. The dipole is the whole cell's, and is positive where its positive end is on top.", "in_order": [{"state": "the surface before the step", "is": "a minimum", "bonded_neighbours_Å": {"Si1": "Si10 2.33, Si14 2.33, Si13 2.33", "Si5": "Si18 2.33, Si14 2.33, Si17 2.33"}, "loewdin_charges_e": {"Si1": 0.03, "Si5": 0.03, "mean of all atoms": 0.04}, "moments_muB": {"cell": 0.0, "Si1": -0.58, "Si5": 0.58}, "gap_eV": {"r²SCAN+rVV10": 1.05, "HSE06-D3(BJ)": 1.42}, "band_edges_from_the_vacuum_eV": {"r²SCAN+rVV10": {"highest_filled": -5.02, "lowest_empty": -3.98}, "HSE06-D3(BJ)": {"highest_filled": -5.24, "lowest_empty": -3.82}}, "dipole_e_Å": -0.02}, {"state": "the arriving gas", "is": "a molecule of Si₃H₈", "lengths_Å": {"Si89–Si90": 2.34}, "stiff_vibrations_per_cm": [2191, 2198, 2209, 2213, 2217, 2218, 2220, 2222], "bonded_neighbours_Å": {"Si89": "H99 1.49, H98 1.49, Si90 2.34, Si94 2.34", "Si90": "H91 1.48, H93 1.49, H92 1.49, Si89 2.34"}, "loewdin_charges_e": {"Si89": 0.24, "Si90": 0.4, "mean of all atoms": 0.05}, "homo_lumo_gap_eV": {"r²SCAN+rVV10": 6.35, "HSE06-D3(BJ)": 6.88}}, {"state": "the adsorbed complex", "is": "a minimum off the path, the lowest that was found with the gas whole, which may lie at another site", "energy_eV": -0.39, "lengths_Å": {"Si89–Si90": 2.34, "H99–Si5": 1.76, "Si89–Si5": 3.13}, "stiff_vibrations_per_cm": [1829, 2160, 2211, 2215, 2231, 2246, 2246, 2268], "bonded_neighbours_Å": {"Si5": "H99 1.76, Si14 2.33, Si17 2.34, Si18 2.34", "Si89": "H98 1.49, H99 1.56, Si90 2.34, Si94 2.34", "Si90": "H92 1.48, H91 1.48, H93 1.49, Si89 2.34", "H99": "Si89 1.56, Si5 1.76"}, "loewdin_charges_e": {"Si5": 0.25, "Si89": 0.32, "Si90": 0.42, "H99": -0.08, "mean of all atoms": 0.04}, "gap_eV": {"r²SCAN+rVV10": 0.9, "HSE06-D3(BJ)": 1.29}, "dipole_e_Å": 0.34, "other_bonds_since_the_reactants": "Si5–H99 formed"}, {"state": "the path's start", "is": "a minimum", "energy_eV": -0.34, "lengths_Å": {"Si89–Si5": 3.53, "Si90–Si1": 4.15, "Si89–Si90": 2.35}}, {"state": "the saddle", "is": "a saddle", "energy_eV": 0.13, "lengths_Å": {"Si89–Si5": 2.5, "Si90–Si1": 3.08, "Si89–Si90": 2.48}, "angles_deg": {"Si90–Si89–Si5": 84, "Si89–Si90–Si1": 122}, "imaginary_wavenumber_per_cm": 344, "stiff_vibrations_per_cm": [2109, 2147, 2180, 2199, 2207, 2218, 2231, 2270], "bonded_neighbours_Å": {"Si1": "Si10 2.34, Si13 2.34, Si14 2.35", "Si5": "Si18 2.35, Si17 2.35, Si14 2.36, Si89 2.50", "Si89": "H98 1.50, H99 1.50, Si94 2.44, Si90 2.48, Si5 2.50", "Si90": "H92 1.47, H93 1.48, H91 1.49, Si89 2.48"}, "loewdin_charges_e": {"Si1": 0.01, "Si5": 0.04, "Si89": 0.2, "Si90": 0.41, "mean of all atoms": 0.04}, "moments_muB": {"cell": 0.0, "Si1": -0.35, "Si94": 0.16, "Si5": 0.13}, "gap_eV": {"r²SCAN+rVV10": 0.72, "HSE06-D3(BJ)": 1.01}, "dipole_e_Å": 0.12}, {"state": "the path's end", "is": "a minimum", "energy_eV": -2.83, "lengths_Å": {"Si89–Si5": 2.36, "Si90–Si1": 2.34, "Si89–Si90": 4.12}, "stiff_vibrations_per_cm": [2179, 2188, 2196, 2205, 2209, 2216, 2219, 2228], "bonded_neighbours_Å": {"Si1": "Si90 2.34, Si13 2.35, Si14 2.35, Si10 2.35", "Si5": "Si18 2.35, Si17 2.35, Si14 2.35, Si89 2.36", "Si89": "H98 1.49, H99 1.49, Si94 2.34, Si5 2.36", "Si90": "H93 1.48, H91 1.49, H92 1.49, Si1 2.34"}, "loewdin_charges_e": {"Si1": 0.01, "Si5": 0.02, "Si89": 0.23, "Si90": 0.4, "mean of all atoms": 0.04}, "gap_eV": {"r²SCAN+rVV10": 1.26, "HSE06-D3(BJ)": 1.67}, "dipole_e_Å": 0.0}]}, "structures": {"about": "Positions in Å of the reacting groups and the atoms that hold them, with the vacuum along +z. The slab is periodic in its plane, so two bonded atoms may be printed a cell apart. The minima and saddles are r²SCAN+rVV10's.", "the path's start": "Si1 0.00 2.21 17.59; Si5 1.93 5.55 17.60; Si10 0.00 -0.01 16.89; Si13 -1.92 3.33 16.92; Si14 1.93 3.32 16.93; Si17 0.00 6.66 16.92; Si18 3.86 6.66 16.91; Si89 2.39 6.37 21.00; Si90 1.17 4.37 20.93; H91 0.63 4.06 22.28; H92 0.02 4.44 19.99; H93 2.05 3.24 20.52; Si94 2.75 7.02 23.22; H95 1.45 7.32 23.88; H96 3.42 5.92 23.96; H97 3.61 8.23 23.30; H98 3.71 6.20 20.33; H99 1.65 7.46 20.30", "the saddle": "Si1 -0.01 2.21 17.69; Si5 1.93 5.54 17.71; Si10 -0.01 0.00 16.92; Si13 -1.92 3.33 16.91; Si14 1.91 3.32 16.90; Si17 0.00 6.65 16.94; Si18 3.84 6.65 16.91; Si89 2.12 5.80 20.19; Si90 0.75 3.73 20.26; H91 0.17 3.28 21.55; H92 -0.32 4.15 19.34; H93 1.81 2.80 19.82; Si94 1.90 5.60 22.61; H95 0.49 5.76 23.04; H96 2.40 4.27 23.08; H97 2.73 6.68 23.22; H98 3.61 5.73 20.23; H99 1.63 7.21 20.19", "the path's end": "Si1 0.00 2.22 17.68; Si5 1.94 5.56 17.70; Si10 0.00 0.00 16.90; Si13 -1.92 3.32 16.89; Si14 1.92 3.34 16.92; Si17 0.00 6.65 16.93; Si18 3.85 6.65 16.89; Si89 2.22 5.53 20.05; Si90 -0.16 2.17 20.02; H91 -1.30 1.30 20.40; H92 -0.41 3.54 20.56; H93 1.08 1.63 20.64; Si94 0.70 6.73 21.37; H95 -0.70 6.60 20.91; H96 0.79 6.22 22.77; H97 1.07 8.17 21.37; H98 2.25 4.11 20.49; H99 3.57 6.10 20.33"}, "notes_on_the_results": {"doubts": ["Another proposed path, which might be lower, came to nothing in DFT. It reacted in another way first."]}, "run_times": ["relaxations with the learned potential PET-MAD and D3(BJ) (88 atoms): 55 s on 8 vCPUs (AMD EPYC).", "r²SCAN+rVV10 relaxation in our DFT code, with the learned potential PET-MAD choosing the steps, 8 runs (88 to 99 atoms): 64 to 160 s each on 16 vCPUs (AMD EPYC).", "r²SCAN+rVV10 single point in our DFT code, with a search for lower electronic states, 11 runs (88 to 99 atoms): 147 to 318 s each on 16 vCPUs (AMD EPYC, Intel Xeon).", "search for the step's paths with the learned potential PET-MAD and D3(BJ) (99 atoms): 5,025 s on 16 vCPUs (AMD EPYC).", "r²SCAN+rVV10 relaxation of a molecule in our DFT code, with the learned potential PET-MAD choosing the steps (11 atoms): 22 s on 8 vCPUs (AMD EPYC).", "r²SCAN+rVV10 single point of a molecule in our DFT code, with a search for lower electronic states (11 atoms): 31 s on 8 vCPUs (AMD EPYC).", "r²SCAN+rVV10 search for saddles and their ends in our DFT code, with the learned potential PET-MAD choosing the steps (99 atoms): 25,267 s on 16 vCPUs (Intel Xeon).", "rev-vdW-DF2 single point of a molecule in our DFT code, with a search for lower electronic states (11 atoms): 13 s on 8 vCPUs (AMD EPYC).", "RPBE single point of a molecule in our DFT code, with a search for lower electronic states (11 atoms): 8 s on 8 vCPUs (AMD EPYC).", "HSE06-D3(BJ) single point of a molecule in our DFT code, with a search for lower electronic states (11 atoms): 28 s on 8 vCPUs (AMD EPYC).", "rev-vdW-DF2 single point in our DFT code, with a search for lower electronic states (88 atoms): 106 s on 16 vCPUs (AMD EPYC).", "RPBE single point in our DFT code, with a search for lower electronic states (88 atoms): 96 s on 16 vCPUs (AMD EPYC).", "HSE06-D3(BJ) single point in our DFT code, with a search for lower electronic states (88 atoms): 16 s on one H200.", "rev-vdW-DF2 single points on 3 structures in our DFT code, with a search for lower electronic states (99 atoms): 206 s on 16 vCPUs (AMD EPYC).", "RPBE single points on 3 structures in our DFT code, with a search for lower electronic states (99 atoms): 141 s on 16 vCPUs (AMD EPYC).", "HSE06-D3(BJ) single points on 3 structures in our DFT code, with a search for lower electronic states (99 atoms): 45 s on one H100.", "r²SCAN+rVV10 force constants by finite differences in our DFT code, 4 runs (88 to 99 atoms): 930 to 5,859 s each on 16 vCPUs (AMD EPYC, Intel Xeon).", "r²SCAN+rVV10 force constants by finite differences in our DFT code (11 atoms): 328 s on 8 vCPUs (AMD EPYC)."]}